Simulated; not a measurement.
{"formula": "SrFe2As2", "space_group": "I4/mmm", "property": "relaxed structure and ground state", "method": {"name": "BEEF-vdW", "program": "VASP 6.6.1", "in_general": "The crystal is relaxed with density functional theory in VASP, a plane-wave PAW code, using BEEF-vdW, a nonlocal van der Waals functional that was trained on molecules, solids and surfaces, with spin. DFT starts from a learned potential's guess (PET-MAD or PET-OMat) where that lies near the starting structure, and from the starting structure too where the guess goes far. A few collinear magnetic orders are tried wherever a moment survives, and the relaxation keeps the starting symmetry unless such an order lowers it. All this is at 0 K, for perfectly ordered crystals, without zero-point energy, spin–orbit coupling or a Hubbard U. VASP gives the energies, forces and stresses, and our own optimiser moves the atoms and the cell, with the stress corrected for the finite cutoff."}, "structure": {"cell": {"a": 3.988, "c": 12.379}, "sites": [["Sr", "2a", 0, 0, 0], ["Fe", "4d", 0, 0.5, 0.25], ["As", "4e", 0, 0, 0.3599]], "relaxed_in": "BEEF-vdW", "starting_structure": "a measured one from the Crystallography Open Database", "before_relaxation": {"space_group": "I4/mmm", "cell": {"a": 3.924, "c": 12.364}, "sites": [["Sr", "2a", 0, 0, 0], ["Fe", "4d", 0, 0.5, 0.25], ["As", "4e", 0, 0, 0.36]]}}, "values": {"volume_Å3_per_atom": 19.69, "density_g_per_cm3": 5.89, "formation_energy_eV_per_atom": -0.525, "band_gap_eV": 0.0, "magnetic_order": "antiferromagnetic", "net_spin_moment_μB_per_formula_unit": 0.0, "largest_atomic_spin_moment_μB": 2.33}, "measured": ["Measured at 297 K: a = 3.924 Å and c = 12.364 Å (Journal of Physics: Condensed Matter 20, 452201_1, 2008; COD 9016374). The relaxed volume is 3.4% larger. In the measured cell, the relaxed fractional coordinates put every atom within 0.01 Å of its measured place."], "notes_on_the_results": {"notes": ["Relaxed SrFe₂As₂: space group I4/mmm, 5 atoms in the primitive cell, 19.69 Å³ per atom, 5.89 g/cm³", "Neighbours: Sr has 8 As at 3.31 Å [SrAs₈ cube]. Fe has 4 As at 2.41 Å and 4 Fe at 2.82 Å [FeAs₄ tetrahedron]. As has 4 Fe at 2.41 Å and 4 Sr at 3.31 Å. The shortest Sr–Fe distance is 3.68 Å and Sr–Sr 3.99 Å.", "Formation energy: −0.525 eV per atom, from fcc Sr (space group Fm-3m), ferromagnetic bcc Fe (space group Im-3m) and grey As (space group R-3m).", "Magnetism: antiferromagnetic, with no net moment. Spins are opposed in half of the Fe–Fe pairs at 2.82 Å and in all at 3.99 Å. The moments within atomic spheres, whose radii are about 0.4 of each atom's shortest bond and so grow with it, are Fe ±2.33 μB.", "This is the lowest state found from 23 collinear starts. On one structure close to the final one, rougher runs with fewer k-points give the states these energies in meV per Fe, by the share of Fe–Fe pairs that are opposed: this order (half at 2.82 Å and all at 6.19 Å), −213; half at 2.82 Å and none at 6.19 Å, −201; all at 2.82 Å and all at 6.19 Å, −92; all at 2.82 Å and none at 6.19 Å, −74; parallel, 0. With each relaxed and with the full k-points, this state lies 180 meV per Fe below the state without moments. The list leaves out further states, from +15.5 up.", "This order strains the crystal by up to 1.1%, which is averaged out in the structure above.", "Band gap (BEEF-vdW): none, as the valence and conduction bands overlap, by at least 0.16 eV. The density of states at the Fermi level, averaged over about 0.1 eV, is 0.22 per eV per atom."]}, "run_times": {"this_calculation": ["VASP, BEEF-vdW single point, 31 runs: from 25 s (5 atoms, 256 k-points, light settings) to 56 min (10 atoms, 128 k-points, spin-polarised, light settings) on 16 vCPUs, summing to 2.5 h.", "VASP, BEEF-vdW single point, 3 runs (20 atoms, spin-polarised): from 6.9 min (64 k-points, light settings) to 59 min (108 k-points, light settings) on 32 vCPUs (AMD EPYC), summing to 81 min.", "The learned potential PET-OMat, finite-difference Hessian to precondition DFT's relaxation, 5 runs: from 8 s to 10 s (both of those: 5 atoms) on 4 vCPUs (AMD EPYC), summing to 45 s.", "VASP, BEEF-vdW relaxation, 4 runs (spin-polarised): from 4.9 min (5 atoms, 243 k-points, 5 steps) to 22 min (10 atoms, 120 k-points, 5 steps) on 16 vCPUs (AMD EPYC), summing to 42 min.", "VASP, BEEF-vdW relaxation (20 atoms, 64 k-points, spin-polarised, 6 steps): 44 min on 32 vCPUs (AMD EPYC).", "VASP, BEEF-vdW single point with band energies (10 atoms, 256 k-points, bands at 474 k-points, spin-polarised): 62 min on 16 vCPUs (AMD EPYC).", "Together these used 134 vCPU-hours."]}}